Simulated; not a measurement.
{"formula": "C16H18Se2", "space_group": "P-1", "property": "refractive index and optical absorption", "method": {"name": "r²SCAN+rVV10 by independent particles, moved to HSE06's gap, without excitons, local fields, phonons or spin–orbit coupling", "program": "dft", "known_error": "In our tests on three crystals of molecules or rare-gas atoms the refractive index was 6 to 9% too high, partly because their relaxed cells are denser than the measured ones."}, "notes": ["Local fields, which are strong in a molecule or a molecular ion, would lower the index most along its bonds, and can halve the birefringence.", "The onsets rest on HSE06's gap, which is too narrow in such crystals, and leave out excitons, which lower a real edge and so take back much of that error, or reverse it. In our two tests, that gap lay 0.3 and 0.4 eV above the measured edge of absorption.", "Coordinates of k are in the reciprocal axes of the conventional cell.", "The remaining notes are on the crystal's structure and ground state.", "In a crystal of molecules, the gap in r²SCAN+rVV10 was typically 35 to 45% narrower than by G₀W₀ in our tests."], "values": {"refractive_index_at_long_wavelengths": 1.88, "electronic_permittivity": 3.52, "refractive_index_at_589_nm": 1.94, "refractive_index_at_589_nm_by_polarisation": {"at 19° from a": 1.88, "at 18° from b": 1.89, "at 45° from c": 2.04}, "birefringence_at_long_wavelengths": 0.145, "birefringence_at_589_nm": 0.165, "abbe_number": 19, "onset_of_direct_absorption_at_1_per_μm_eV": 3.76, "onset_above_band_gap_eV": 0.09, "onset_of_direct_absorption_at_10_per_μm_eV": 4.58, "direct_absorption_at_589_nm_per_μm": 0, "efficiency_of_an_ideal_solar_cell_0.5_μm_thick_by_direct_absorption_percent": 0.4}, "structure": {"cell": {"a": 8.173, "b": 8.717, "c": 10.582, "alpha": 83.42, "beta": 68.7, "gamma": 83.21}, "sites": [["C", "2i", 0.0261, 0.274, 0.4324], ["C", "2i", 0.0091, 0.5864, 0.6378], ["C", "2i", 0.0819, 0.772, 0.8969], ["C", "2i", 0.1225, 0.4677, 0.244], ["C", "2i", 0.1109, 0.7874, 0.44], ["C", "2i", 0.1926, 0.1951, 0.3822], ["C", "2i", 0.1827, 0.4957, 0.5899], ["C", "2i", 0.1945, 0.9037, 0.8589], ["C", "2i", 0.2154, 0.8833, 0.0936], ["C", "2i", 0.2426, 0.9744, 0.7263], ["C", "2i", 0.2555, 0.9588, 0.9525], ["C", "2i", 0.2876, 0.3876, 0.1951], ["C", "2i", 0.3231, 0.2504, 0.2648], ["C", "2i", 0.3499, 0.0968, 0.6852], ["C", "2i", 0.3582, 0.0849, 0.911], ["C", "2i", 0.4069, 0.1531, 0.7786], ["H", "2i", -0.0028, 0.7631, 1.0038], ["H", "2i", 0.0006, 0.7744, 0.8347], ["H", "2i", 0.0751, 0.8682, 0.145], ["H", "2i", 0.061, 0.8952, 0.3985], ["H", "2i", 0.0934, 0.575, 0.1905], ["H", "2i", 0.175, 0.3757, 0.6321], ["H", "2i", 0.1526, 0.7043, 0.362], ["H", "2i", 0.2213, 0.0886, 0.437], ["H", "2i", 0.194, 0.9314, 0.6554], ["H", "2i", 0.2435, 0.4984, 0.4793], ["H", "2i", 0.23, 0.8085, 0.4576], ["H", "2i", 0.256, 0.9519, 0.1554], ["H", "2i", 0.2859, 0.7679, 0.0916], ["H", "2i", 0.3879, 0.1486, 0.5814], ["H", "2i", 0.3884, 0.4324, 0.1038], ["H", "2i", 0.4008, 0.1297, 0.9845], ["H", "2i", 0.4518, 0.1871, 0.2291], ["H", "2i", 0.4876, 0.2505, 0.7487], ["Se", "2i", 0.2208, 0.5649, 0.8765], ["Se", "2i", 0.365, 0.5786, 0.6427]], "relaxed_in": "r²SCAN+rVV10", "starting_structure": "a measured one from the Crystallography Open Database"}, "ground_state": {"method": "r²SCAN+rVV10", "program": "dft", "energy_above_hull_meV_per_atom": 114, "magnetic_order": "none"}, "notes_on_the_results": {"notes": ["Every transition is moved up by 0.77 eV, which makes the least direct gap 3.75 eV, as in HSE06. The band gap in HSE06 is 3.67 eV, and without phonons nothing is absorbed between the two.", "The transition across r²SCAN+rVV10's least direct gap, at the zone-boundary point k = (0, 0.5, 0), is weak: its Kane energy 2|p|²/m is 0.32 eV, as a mean over polarisations. The first transition at that point whose mean Kane energy is 1 eV or more lies 1.48 eV higher.", "Some polarisation reaches 1 per μm at 3.75 eV, and at 4.32 eV all of them do, a spread of 0.57 eV. The first polarisation lies at 51° from a and the last at 16° from a, 66° apart.", "Up to 11 eV, the mean ε₂, smoothed by 0.1 eV, has peaks of 5.4 at 5.7 eV, 2.1 at 7.3 eV and 2.5 at 10.3 eV.", "The remaining notes are on the crystal's structure and ground state.", "Its volume ends 8% smaller than in the measured structure from which it began. The calculation leaves out thermal and zero-point expansion."]}, "run_times": {"this_property": ["HSE06 single point with band energies (72 atoms, 18 k-points, bands at 6 k-points): 73 s on 32 vCPUs (Intel Xeon).", "r²SCAN+rVV10 single point with independent-particle optics (72 atoms, 32 k-points, 285 bands, k·p interpolation between the k-points): 97 s on 16 vCPUs (Intel Xeon).", "r²SCAN+rVV10 single point with independent-particle optics (72 atoms, 32 k-points, 1 k-point for the optics, 100 empty bands): 52 s on 16 vCPUs (Intel Xeon).", "Together these used 79 vCPU-minutes."]}}